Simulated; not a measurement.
{"formula": "Rb4PbBr6", "space_group": "R-3c", "property": "orbital make-up of the electronic states", "method": {"name": "r²SCAN+rVV10, with Löwdin's projections of the states", "program": "our DFT code", "known_error": "In our tests on 61 crystals, our DFT code and VASP agreed within 0.05 eV on a centre and 1 point on a share nine times in ten, but another choice of orbitals often changes a share by 10 to 60% of itself, and typically moves a centre by 0.1 eV, or by 0.3 for an early metal's d and 0.7 for a metal's p."}, "notes": ["Our DFT code projects the states on free atoms' orbitals, made orthogonal by Löwdin's method, and our own script averages over energy, so counts and shares are approximate.", "A shell's centre is the mean energy of the middle 80% of its filled states, over all its element's atoms, and its marks are the means around their 10% and 90% points. Its count includes its share of the bonds, so a formally empty shell has one too.", "Energies are from the valence-band top, and states are counted down to −17 eV. A shell may have gaps between its marks, so its centre is a mean and needn't be a level. Weight in a distant band can pull a mark far out, and the centre too.", "The shares of the highest filled and the lowest empty state are means over any states that are degenerate with them. Those within 0.3 eV can differ, since a flatter band nearby can outweigh that state.", "The rest of the states lies in shells that aren't named, such as most elements' outer s, or in no orbital, as between the atoms. Most metals' empty p shells aren't projected on, so their neighbours' counts and shares take in part of that weight.", "These states are calculated without spin–orbit coupling, which would split Br 4p, Pb 6p and Rb 4p.", "The remaining notes are on the crystal's structure and ground state.", "Without spin–orbit coupling, the gap in r²SCAN+rVV10 of a halide of Tl or Pb is typically about 10% too narrow.", "With spin–orbit coupling a gap in r²SCAN+rVV10 is usually too narrow, so it needn't be nearer the real one than the gap without."], "values": {"filled_shells": {"Rb 4p": {"electrons_per_atom": 6.0, "centre_eV": -9.64, "lower_mark_eV": -9.7, "upper_mark_eV": -9.6}, "Pb 6s": {"electrons_per_atom": 1.9, "centre_eV": -6.25, "lower_mark_eV": -7.5, "upper_mark_eV": -0.1}, "Pb 6p": {"electrons_per_atom": 1.5, "centre_eV": null, "lower_mark_eV": null, "upper_mark_eV": -2.0}, "Br 4p": {"electrons_per_atom": 5.6, "centre_eV": -1.39, "lower_mark_eV": -2.4, "upper_mark_eV": -0.7}}, "shares_within_0.3_eV_of_the_valence_band_top_percent": {"Br 4p": 81, "Pb 6s": 17, "the rest": 2}, "shares_within_0.3_eV_of_the_conduction_band_bottom_percent": {"Pb 6p": 61, "Br 4p": 16, "the rest": 23}, "shares_of_the_highest_filled_state_percent": {"Br 4p": 80, "Pb 6s": 18, "the rest": 1}, "shares_of_the_lowest_empty_state_percent": {"Pb 6p": 64, "Br 4p": 14, "the rest": 22}}, "structure": {"cell": {"a": 13.19, "c": 16.374}, "sites": [["Rb", "6a", 0, 0, 0.25], ["Rb", "18e", 0.3823, 0, 0.25], ["Pb", "6b", 0, 0, 0], ["Br", "36f", 0.0338, 0.2004, 0.3931]], "relaxed_in": "r²SCAN+rVV10", "starting_structure": "a measured one from the Crystallography Open Database"}, "ground_state": {"method": "r²SCAN+rVV10", "program": "our DFT code", "energy_above_hull_meV_per_atom": 0, "magnetic_order": "none"}, "notes_on_the_results": {"notes": ["Part of Pb 6p lies far down, among the s bands, which pull its lower mark down to −13.7 eV, and can pull its centre too, which comes out at −3.63 eV, so neither is given as a value.", "The highest energy at which Rb 4p holds most of the states is −9.54 eV, and the next band begins 2.50 eV above that."]}, "run_times": {"this_property": ["Our DFT code, r²SCAN+rVV10 single point with density of states (22 atoms, 3×3×3 k-mesh, 6×6×6 k-mesh for the density of states): 37 s on 16 vCPUs (AMD EPYC)."]}}